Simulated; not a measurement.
{"step": "CH3OH* → CH3O* + H*", "covered_by": "CO*, 10 in the cell, or 9.8 a nm²", "face": "Ru(0001)", "about": "Part of a network of reactions for the thermal atomic layer deposition of Ru on itself. The slab was cut from the crystal at rev-vdW-DF2's lattice (a = 2.711, c = 4.276 Å), and is 6.4 Å thick, with its lowest 50% of atoms held. In rev-vdW-DF2's tests of this slab with Cl, CO and an adatom, a finer k-mesh than the energies' moved an energy of adsorption by up to 0.01 eV (0.5%), a wider cell (where the site was the same) by 0.01 eV (0.6%), and more held layers by 0.07 eV (3.3%), where the percentages are of those energies' mean size.", "method": "Plane-wave PAW DFT in our DFT code. rev-vdW-DF2 made the structures and vibrations, from starts that learned potentials proposed, and r²SCAN+rVV10, optB88-vdW and RPBE are single points on those structures. optB88-vdW is close kin to rev-vdW-DF2, so their agreement shows little. RPBE has no dispersion, so it binds large fragments too weakly, to the slab and to each other. A star marks what is adsorbed. Energies are electronic, with no zero-point energy unless they say so. PET-MAD ran with D3 dispersion. The slab is Ru64, with its lowest 32 atoms held, in a cell of 1.02 nm² by 25 Å, with a dipole correction. Its k-mesh is 2×2 shifted for structures and 3×3 shifted for energies, which are extrapolated from a Gaussian smearing of 0.2 eV. Each energy had a search for lower electronic states. rev-vdW-DF2's also tested for a magnet, and the other methods have spin only where it found one. In a bond or a structure the slab's atoms are marked (s) and the layer's (l), and z is from the slab's highest atom under the layer alone. Atoms count as bonded within 1.22 times the sum of their covalent radii plus 0.1 Å, and hollows of different stacking aren't told apart. Wavenumbers are with the slab held still, so by the reduced mass the stretch of a bond to one of its atoms is too low, by up to about half where that atom is much the lighter. The layer is held still too, so the stretch of a heavy atom's bond to one of its light atoms can be several times too low. The layer's copies are spectators, and whatever the equation names is added to them. Every structure has that same count, which stay whole on the slab but are arranged anew, and its energy is taken against the layer alone, as its own search arranged it, which needn't be the lowest way. What is added can squeeze the spectators into the rest of a small cell, which can cost more than on a wide face at this coverage. Only a metal atom that is added, bare or in a complex, may bond to spectators, and not if one of its ligands is their like. Any other bond to one counts as another species, and so as another step. Whether such a layer would form, or last at a process's temperature, isn't tested here. Each reactant and product is at its lowest found, in a cell of its own with the whole layer.", "the_layer_alone_in_rev-vdW-DF2": {"copies_by_their_bonds": {"C to 3 Ru": 7, "C to 1 Ru": 3}}, "search": "The learned potential PET-MAD began 18 scans and 40 guesses with the bonds half made, tried tops in 112 further arrangements of the spectators, and refined the lowest. DFT tried 3 of its lowest paths, and a lower one may exist. Moves between sites, of the spectators too, are taken to be faster than the step.", "known_errors": ["Against 15 barriers of small molecules on Ru, Rh, Ir and NiAl, derived from measurements (three are those of functionals that match molecular beams, one of them RPBE), the mean absolute error was 0.41 eV (46% of the mean size) in rev-vdW-DF2, 0.50 (55%) in r²SCAN+rVV10, 0.35 (39%) in optB88-vdW and 0.16 (18%) in RPBE. On average rev-vdW-DF2 put the 7 from the gas 0.56 eV (77%) too low, the 5 splittings on the surface 0.29 eV (31%) too low and the 3 recombinations 0.28 eV (22%) too high. In rev-vdW-DF2, 29 differences between them of over 0.2 eV (0.87 on average) were 58% off, and 86% had the right sign. So rev-vdW-DF2 missed our pass mark (0.2 eV and 25%, with differences under 50% off and 85% right in sign). RPBE met it. Trends between faces are barely tested. No measured case had a halogen, a precursor or a large ligand, or was on Mo or a silicide.", "That check is of clean faces. Among spectators only two values were checked, water's binding among O on Ru and CO's barrier to burning among O on Rh (with 0.44 of a layer, against the measured 0.5), and the mean absolute error was 0.18 eV (20% of the mean size) in rev-vdW-DF2, 0.33 (37%) in r²SCAN+rVV10, 0.18 (21%) in optB88-vdW and 0.27 (30%) in RPBE. These are too few for a pass.", "A lower arrangement may exist. A fragment that is no step's reactant has seldom had such a start.", "Of 161 random states and tops on covered faces, a search twice as long from another seed found one lower by over 0.1 eV for 29 (18%), by 1.12 eV at most, and only a higher one for 25. It found one for 1 of the 2 that had none.", "In 14 random cases with no spin in the narrower cells, VASP's r²SCAN+rVV10 gave the saddles' heights over their two ends within 0.008 eV of this program's on average (1.0% of their mean size), and 0.04 eV at worst."], "outcome": "The top is a saddle that was converged on DFT's forces, with a negative curvature along its mode. DFT relaxations from its two sides gave the structures before and after it. Those could stop at 0.05 eV/Å, so either may be a shelf and no true minimum.", "top_above_the_reactants_eV": {"covered": {"rev-vdW-DF2": 1.08, "r²SCAN+rVV10": 1.05, "optB88-vdW": 1.14, "RPBE": 1.12, "range": "0.09 eV, 8% of their mean size (0.09 eV without RPBE)"}, "clean": {"rev-vdW-DF2": 0.74, "r²SCAN+rVV10": 0.8, "optB88-vdW": 0.78, "RPBE": 0.84}}, "top_above_the_free_molecule_eV": {"covered": {"rev-vdW-DF2": 0.02, "r²SCAN+rVV10": -0.16, "optB88-vdW": 0.02, "RPBE": 1.2, "range": "1.36 eV, 389% of their mean size (0.18 eV without RPBE)", "signs": "differ, but only by RPBE's"}, "clean": {"rev-vdW-DF2": -0.02, "r²SCAN+rVV10": -0.11, "optB88-vdW": 0.0, "RPBE": 0.72}}, "top_above_the_products_eV": {"covered": {"rev-vdW-DF2": 1.48, "r²SCAN+rVV10": 1.53, "optB88-vdW": 1.52, "RPBE": 1.29, "range": "0.24 eV, 16% of their mean size (0.05 eV without RPBE)"}, "clean": {"rev-vdW-DF2": 1.43, "r²SCAN+rVV10": 1.57, "optB88-vdW": 1.43, "RPBE": 1.3}}, "reaction_energy_eV": {"covered": {"rev-vdW-DF2": -0.4, "r²SCAN+rVV10": -0.48, "optB88-vdW": -0.38, "RPBE": -0.18, "range": "0.30 eV, 83% of their mean size (0.10 eV without RPBE)", "signs": "agree"}, "clean": {"rev-vdW-DF2": -0.69, "r²SCAN+rVV10": -0.77, "optB88-vdW": -0.65, "RPBE": -0.46}}, "rise_of_the_top_from_the_clean_face_eV": {"rev-vdW-DF2": 0.04, "r²SCAN+rVV10": -0.05, "optB88-vdW": 0.03, "RPBE": 0.48, "range": "0.53 eV, 353% of their mean size (0.09 eV without RPBE)", "signs": "differ"}, "rates": {"about": "By transition-state theory, at kT/h over the highest in free energy of the top and the two sides, with no tunnelling, diffusion or count of equivalent paths. Where two fragments meet, a constant is per site, and is to be multiplied by both coverages. The adsorbate's atoms vibrate harmonically on a rigid slab, with imaginary modes and those under 50 cm⁻¹ raised to that, which understates the entropy of what is loosely bound. They leave out the layer's own vibrations and the entropy of its arrangements.", "°C": [200, 300, 400], "forward": {"rev-vdW-DF2_zero_point_change_to_the_top_eV": -0.22, "rev-vdW-DF2_prefactor_over_the_top_at_300_°C_per_s": "6.5e+12", "log10_rate_constant_per_s": {"rev-vdW-DF2": [3.5, 5.2, 6.4], "r²SCAN+rVV10": [3.8, 5.5, 6.6], "optB88-vdW": [2.9, 4.7, 6.0], "RPBE": [3.2, 4.9, 6.1], "range": [0.9, 0.8, 0.6], "range_without_RPBE": [0.9, 0.8, 0.6]}}, "backward": {"rev-vdW-DF2_zero_point_change_to_the_top_eV": -0.08, "rev-vdW-DF2_prefactor_over_the_top_at_300_°C_per_s": "1.9e+13", "log10_rate_constant_per_s": {"rev-vdW-DF2": [-1.8, 0.9, 2.8], "r²SCAN+rVV10": [-2.3, 0.5, 2.4], "optB88-vdW": [-2.2, 0.6, 2.5], "RPBE": [0.2, 2.6, 4.2], "range": [2.5, 2.1, 1.8], "range_without_RPBE": [0.5, 0.4, 0.4]}}, "from_the_gas": {"about": "Of an ideal gas that is trapped at every collision, and then either leaves or takes this step, on 15 sites a nm². It assumes a free way to where the path begins, which may be a ready hole in the layer, so the real chance may be orders of magnitude lower.", "collisions_per_site_and_s_at_10_Pa": [14000.0, 13000.0, 12000.0], "log10_chance_per_collision_if_the_way_in_is_free": {"rev-vdW-DF2": [-3.4, -3.4, -3.4], "r²SCAN+rVV10": [-1.4, -1.8, -2.1], "optB88-vdW": [-3.4, -3.4, -3.4], "RPBE": [-15.9, -13.8, -12.2], "range": [14.5, 12.0, 10.1], "range_without_RPBE": [2.0, 1.6, 1.3]}}}, "in_rev-vdW-DF2": {"apart": {"CH3OH*": "O to 1 Ru", "CH3O*": "O to 3 Ru", "H*": "H to 3 Ru"}, "along_the_path": {"before": {"eV_against_the_top_on_the_structures_mesh": -0.62, "parting_O5–H6_Å": 0.98, "bonded": "no bond to the slab"}, "top": {"eV_against_the_top_on_the_structures_mesh": 0.0, "parting_O5–H6_Å": 1.35, "bonded": "O to 2 Ru; H to 1 Ru"}, "after": {"eV_against_the_top_on_the_structures_mesh": -0.56, "parting_O5–H6_Å": 2.05, "bonded": "O to 3 Ru; H to 2 Ru"}}, "at_the_top": {"bonds_to_the_slab_Å": {"O5–Ru(s)": [2.26, 2.26], "H6–Ru(s)": [1.89]}, "own_bonds_Å": {"C1–H2": 1.1, "C1–H3": 1.1, "C1–H4": 1.1, "C1–O5": 1.46}, "bader_charge_e": -0.15, "bader_charges_e": {"C1": 0.39, "H2": 0.08, "H3": 0.08, "H4": 0.08, "O5": -1.0, "H6": 0.23}, "work_function_eV": {"the_layer_alone": 6.91, "with_it": 6.46}, "wavenumbers_cm-1": "1145i 164 167 182 213 302 313 670 881 1028 1117 1140 1406 1430 1431 2973 3068 3073", "to_the_nearest_spectators_Å": ["H6–C(l) 1.88", "H4–O(l) 2.30", "H3–O(l) 2.33"], "structure_Å": "C1 0.00 0.00 3.12; H2 0.10 -1.06 3.37; H3 0.85 0.57 3.51; H4 -0.95 0.40 3.49; O5 0.00 0.11 1.66; H6 0.01 1.39 1.23; Ru(s) -1.35 0.51 -0.11; Ru(s) 1.35 0.51 -0.11; Ru(s) 0.00 2.87 0.05; C(l) -0.02 3.14 1.92; O(l) -2.84 1.40 2.65; O(l) 2.85 1.41 2.64"}}, "doubts": ["The barrier to getting through the layer from the gas has no estimate here, and may be what limits this step."], "run_times": ["a search for a fragment's layers with the learned potential PET-MAD (104 atoms): 2,716 s on 16 vCPUs (AMD EPYC).", "anneals by molecular dynamics, and relaxations with a learned potential, and not DFT (84 atoms): 67 s on one shared H100.", "relaxations with a learned potential, and not DFT (84 atoms): 2 s on one shared H100.", "rev-vdW-DF2 relaxation of a slab in our DFT code, 4 runs (84 atoms): 60 to 220 s each on 16 vCPUs (AMD EPYC, Intel Xeon).", "rev-vdW-DF2 single point on a slab in our DFT code, with a search for lower electronic states, 4 runs (84 to 90 atoms): 28 to 925 s each on 16 vCPUs (AMD EPYC, Intel Xeon).", "a search for a fragment's poses with the learned potential PET-MAD (70 atoms): 134 s on 16 vCPUs (AMD EPYC).", "a search for a step's saddles with the learned potential PET-MAD, 2 runs (70 to 90 atoms): 313 to 1,407 s each on 16 vCPUs (AMD EPYC).", "a search for a fragment's poses among spectators with the learned potential PET-MAD (90 atoms): 327 s on 16 vCPUs (Intel Xeon).", "rev-vdW-DF2 search for a saddle and its ends in our DFT code, with the learned potential PET-MAD choosing the steps (90 atoms): 1,180 s on 16 vCPUs (Intel Xeon).", "r²SCAN+rVV10 single point on a slab in our DFT code, with a search for lower electronic states, 2 runs (84 to 90 atoms): 197 to 264 s each on 16 vCPUs (AMD EPYC, Intel Xeon).", "optB88-vdW single point on a slab in our DFT code, with a search for lower electronic states, 2 runs (84 to 90 atoms): 168 to 328 s each on 16 vCPUs (Intel Xeon).", "RPBE single point on a slab in our DFT code, with a search for lower electronic states, 2 runs (84 to 90 atoms): 48 to 55 s each on 16 vCPUs (AMD EPYC).", "rev-vdW-DF2 force constants of an adsorbate by finite differences in our DFT code (90 atoms): 807 s on 16 vCPUs (AMD EPYC)."]}